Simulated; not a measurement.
{"formula": "RaSrTe2", "space_group": "R-3m", "property": "electric field gradients and quadrupole couplings", "method": {"name": "r²SCAN+rVV10", "program": "dft", "known_error": "In our tests on 74 crystals, 83 quadrupole couplings of various elements lay typically 10% from the measured ones, and within 25% four times in five, though small ones can be far off."}, "notes": ["The gradients are for atoms at rest. Vzz is the tensor's principal value of largest size. A coupling is the size of eQVzz/h, for the isotope's tabulated quadrupole moment Q (Stone, IAEA, INDC(NDS)-0833, 2021).", "Spin–orbit coupling is left out, which can move the gradients at and beside Te. In our tests it moved some heavy elements' by next to nothing, and Bi's in Bi₂Se₃ by over half.", "We haven't compared a gradient at Ra with measurement, so the known error doesn't cover it.", "The remaining notes are on the crystal's structure and ground state.", "Nearly all the compounds of Ra from which the hull is built are copies of like elements' compounds, so a missing competing phase is likelier than usual.", "The gap in r²SCAN+rVV10 is typically 20 to 30% too narrow, by our tests.", "With spin–orbit coupling a gap in r²SCAN+rVV10 is usually too narrow, so it needn't be nearer the real one than the gap without."], "values": {"sites": {"Ra": {"Vzz_1e21_V_per_m2": -4.64, "asymmetry": 0.0}, "Sr": {"Vzz_1e21_V_per_m2": 0.75, "asymmetry": 0.0, "Vzz_axis": "along c", "isotope": "87Sr", "quadrupole_coupling_size_MHz": 5.56, "highest_NQR_line_MHz": 0.927}, "Te": {"Vzz_1e21_V_per_m2": -0.23, "asymmetry": 0.0}}}, "structure": {"cell": {"a": 4.9, "c": 24.118}, "sites": [["Ra", "3a", 0, 0, 0], ["Sr", "3b", 0, 0, 0.5], ["Te", "6c", 0, 0, 0.2432]], "relaxed_in": "r²SCAN+rVV10", "starting_structure": "a guess, made by putting other elements into another crystal's structure, with its cell estimated from like compounds, by learned potentials and a fit to DFT's volumes"}, "ground_state": {"method": "r²SCAN+rVV10", "program": "dft", "energy_above_hull_meV_per_atom": 16, "magnetic_order": "none"}, "run_times": {"this_property": ["r²SCAN+rVV10 single point with electric field gradients (4 atoms, 256 k-points): 18 s on 4 vCPUs (Intel Xeon)."]}}